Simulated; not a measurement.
{"formula": "Bi2Se3", "space_group": "R-3m", "property": "barrier to an ion's migration", "of": {"ion": "Se", "charge": -2, "mechanism": "vacancy", "path": "the easiest"}, "method": {"name": "HSE06 in a supercell, on paths from nudged elastic bands in the learned potential PET-MAD", "program": "The DFT code, with UPET 0.3.1 and ASE 3.30 for the paths", "known_error": "In our tests on 21 barriers of charged defects in insulators, nearly all of them vacancies, HSE06 missed the measured one by 0.16 eV on average and was too low in 17, where r²SCAN missed by 0.13 eV."}, "notes": ["The barrier is the least energy, above the lowest form of one isolated vacancy, at which the hops that were found join into an endless path. The energy to make the vacancy, its binding to other defects, and zero-point motion are left out.", "The potential's own values and the size corrections come from structures that the learned potential PET-MAD relaxed and DFT didn't. The potential was trained on r²SCAN, and has no notion of charge.", "Each energy has its own size correction, for the strain between the defect and its periodic copies, which the potential finds in a cell of 320 atoms.", "HSE06 samples the supercell's whole zone with a mesh of 4 k-points.", "An element's sites are numbered in the order in which the structure lists them.", "Fixed settings of the search for hops, unless a run says otherwise: BFGS relaxes the defect's forms to 0.015 eV/Å or for 150 steps, whichever comes first. A band starts with 5 to 9 images between its ends, and has springs of 1 eV/Å² and the improved tangent. FIRE moves it to 0.3 eV/Å or for 25 steps, and then, with its top image climbing and looser limits for the others, to 0.04 eV/Å or for 80 steps. A band that passes a resting place is split there. A top image that hasn't settled is then moved on its own, by BFGS. A hop is given up if its ends relax to other places, if over 0.12 eV/Å is left on its top image, or if an atom jumps over 2.2 Å between images. In a larger cell BFGS relaxes each form and saddle to 0.01 eV/Å or for 110 steps, with a saddle kept from moving along its band. Any band still running 120 minutes into the search is stopped, and so is any relaxation at 180 minutes.", "Fixed settings of DFT's correction of a hop: it takes up to 10 quasi-Newton steps, which start from the potential's force constants and move no atom over 0.2 Å. They end once the next is predicted to change the energy by under 0.02 eV, or 0.06 after the last that is allowed, and that change is added. A saddle whose first forces reach 0.15 eV/Å (rms) is also tested by a step off it, if any step is left. HSE06 takes its own such steps after the semilocal functional's, from that one's geometry and force constants wherever it has settled the cell.", "The values leave out spin–orbit coupling.", "The remaining notes are on the crystal's structure and ground state.", "Without spin–orbit coupling, the gap in r²SCAN+rVV10 of a compound of Pb, Bi or Po can be far wider than the real one, as it is in PbTe and Bi₂Te₃.", "With spin–orbit coupling a gap in r²SCAN+rVV10 is usually too narrow, so it needn't be nearer the real one than the gap without."], "caution": "Some of these results are doubtful; see the notes after them.", "values": {"barrier_eV": 1.11, "path_crosses_the_crystal": "in the ab plane", "hops_calculated_in_DFT": [{"between": "Se2 and Se2", "length_Å": 3.69, "saddle_above_the_lowest_form_eV": 1.11}, {"between": "Se2 and Se2", "length_Å": 4.14, "direction": "along a", "saddle_above_the_lowest_form_eV": 1.14}], "energy_above_the_lowest_form_eV": {"Se2": 0.0, "Se1": 0.47}, "neighbours_of_the_moving_ion": {"at_the_limiting_saddle": "2 Bi at 2.73 Å and 4 Se at 3.52 to 3.75 Å", "nearest_other_atom_there": "Bi at 3.95 Å", "nearest_Bi_there_had_they_not_moved": "3.42 Å", "nearest_Bi_when_it_is_on_its_lattice_site": "3 at 2.85 Å"}, "size_correction_in_the_barrier_eV": 0.02, "by_the_learned_potential_alone": {"barrier_eV": 1.15, "energies_along_the_limiting_hop_without_size_correction_eV": [0.0, 0.24, 0.74, 1.04, 1.13, 1.05, 0.78, 0.25, 0.01], "limiting_hop_bows_by_Å": 0.3}}, "structure": {"cell": {"a": 4.144, "c": 29.347}, "sites": [["Bi", "6c", 0, 0, 0.3992], ["Se", "3a", 0, 0, 0], ["Se", "6c", 0, 0, 0.2145]], "relaxed_in": "r²SCAN+rVV10", "starting_structure": "a measured one from the Crystallography Open Database"}, "ground_state": {"method": "r²SCAN+rVV10", "program": "dft", "energy_above_hull_meV_per_atom": 0, "magnetic_order": "none"}, "notes_on_the_results": {"notes": ["The supercell has 80 atoms and repeats every 13.7 Å, with the crystal's lattice held. The vacancy is made by removing Se²⁻, against a uniform background charge, so no polaron goes with it. The lattice is r²SCAN+rVV10's, and HSE06's own could give another barrier. Nothing is added to HSE06 for the dispersion forces that the ground state's method has. The potential has no notion of charge, so its own energies may be those of another charge.", "As the potential relaxes it, without DFT, the vacancy is lowest at Se2. It is 0.30 eV higher at Se1.", "For comparison, r²SCAN+rVV10 by the DFT code puts the limiting saddle 1.12 eV above the same form of the vacancy, with the same correction for the cell's size, where HSE06 has 1.11.", "On the vacancy as r²SCAN+rVV10 had relaxed it, HSE06 found forces of 0.10 eV/Å (rms), and took 1 step, which moved atoms by up to 0.04 Å. On the saddle as r²SCAN+rVV10 had relaxed it, HSE06 found forces of 0.11 eV/Å (rms), and took 1 step, which moved atoms by up to 0.07 Å.", "HSE06's barrier was sought only for the easiest path. In the semilocal functional, the easiest path takes 1.12 eV, and joining hops into one network in all three directions takes 1.52 eV, by a calculation that rests partly on structures which only the potential relaxed.", "To the potential this lattice is squeezed, with a mean pressure of 0.8 GPa, which can shift its own values.", "In the supercell the potential has 1.13 eV for the saddle that limits its own easiest path, and on the same structures, with no atom moved, a second potential, PET-OMat, has 1.19 eV.", "The search follows a limited number of forms and hops, and can miss a lower path. Of 6 candidate hops, all were followed to a saddle."]}, "run_times": {"this_property": ["HSE06 single point (5 atoms, 64 k-points): 18 s on 16 vCPUs (AMD EPYC).", "HSE06 single point, 8 runs (79 atoms, 4 k-points, charged cell): 13 min to 2.0 h each on 32 vCPUs (AMD EPYC), summing to 9.3 h.", "r²SCAN+rVV10 single point (5 atoms, 64 k-points): 6 s on 4 vCPUs (AMD EPYC).", "r²SCAN+rVV10 single point, 8 runs (79 atoms, 4 k-points, charged cell): 59 s to 3.5 min each on 16 vCPUs, summing to 14 min.", "The learned potential PET-MAD, relaxations and nudged elastic bands for a vacancy's hops (79 atoms, at least 6 paths, minima and saddles relaxed again with 319 atoms): 7.0 min on 16 vCPUs (Intel Xeon).", "The learned potential PET-MAD, finite-difference Hessian to precondition DFT's steps, 4 runs (79 atoms): 76 to 97 s each on 4 vCPUs (AMD EPYC), summing to 5.9 min.", "Together these used 304 vCPU-hours."]}}